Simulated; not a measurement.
{"series": "Ions by the loss of X from Zr(NH3)X4, in the gas", "what_changes": "the ligand X", "about": "These values are gathered from the members' own records, and the series may have further members that aren't given here. A pair of members is compared in the methods that have both. The methods disagree on it if two put it in opposite orders, each by more than any stated margin, and it's otherwise too close to tell if one is within that margin. Signs are counted likewise. A percentage is null where the mean size is within the margin. Agreement between methods doesn't show that they're right.", "quantities": [{"quantity": "the threshold at 0 K of dissociative attachment, with the electron on what is lost, in eV"}, {"quantity": "the threshold at 0 K of dissociative ionisation, in eV", "methods_and_checks": ["A threshold is the least energy that an electron has to bring for the parts at rest, with no barrier or resonance calculated, and a negative one means that the step gives out energy. Single points in PySCF, in a triple-zeta basis with diffuse functions (quadruple zeta for CCSD(T)), on ωB97X-D3(BJ) structures, with a shared spin–orbit shift and, unless the value is vertical, zero-point energy. A member may never have been made. Each ion has the lowest form that any start reached. Other isomers weren't searched for, and may lie lower. The check that follows covers only the members that are marked as within it. On 16 measured thresholds of dissociative ionisation (of halomethanes, three hydrides and three carbonyls), ωB97M-V is off by a mean of 0.25 eV (2.1%), which passes the limit of 3% that was set beforehand, as do its trends."], "members": [{"member": "e⁻ + ZrF4(NH3) → ZrF3(NH3)⁺ + F + 2 e⁻ (X = F)", "ωB97M-V": 12.74, "PBE0-D3(BJ)": 12.58, "r²SCAN-D4": 12.73, "B2GP-PLYP-D3(BJ)": 12.75, "CCSD(T)": 12.82}, {"member": "e⁻ + ZrCl4(NH3) → ZrCl3(NH3)⁺ + Cl + 2 e⁻ (X = Cl)", "ωB97M-V": 11.0, "PBE0-D3(BJ)": 10.92, "r²SCAN-D4": 10.98, "B2GP-PLYP-D3(BJ)": 10.99, "CCSD(T)": 11.0}, {"member": "e⁻ + Zr(OMe)4(NH3) → Zr(OMe)3(NH3)⁺ + OCH3 + 2 e⁻ (X = OMe, methoxo)", "ωB97M-V": 9.11, "PBE0-D3(BJ)": 8.91, "r²SCAN-D4": 8.93, "B2GP-PLYP-D3(BJ)": 9.11}], "agreement": {"margin": 0.05, "all methods": {"on_each_member's_sign": {"agree": 3, "disagree": 0}, "on_each_pair's_order": {"agree": 3, "disagree": 0}}, "PBE0-D3(BJ) against ωB97M-V": {"on_each_member's_sign": {"agree": 3, "disagree": 0}, "on_each_pair's_order": {"agree": 3, "disagree": 0}, "mean_difference": -0.147, "mean_absolute_difference_as_percent_of_the_mean_size": 1.3, "mean_absolute_difference_in_changes_between_members_as_percent_of_their_mean_size": 3.3}, "r²SCAN-D4 against ωB97M-V": {"on_each_member's_sign": {"agree": 3, "disagree": 0}, "on_each_pair's_order": {"agree": 3, "disagree": 0}, "mean_difference": -0.07, "mean_absolute_difference_as_percent_of_the_mean_size": 0.6, "mean_absolute_difference_in_changes_between_members_as_percent_of_their_mean_size": 4.7}, "B2GP-PLYP-D3(BJ) against ωB97M-V": {"on_each_member's_sign": {"agree": 3, "disagree": 0}, "on_each_pair's_order": {"agree": 3, "disagree": 0}, "mean_difference": 0.0, "mean_absolute_difference_as_percent_of_the_mean_size": 0.1, "mean_absolute_difference_in_changes_between_members_as_percent_of_their_mean_size": 0.6}, "CCSD(T) against ωB97M-V": {"on_each_member's_sign": {"agree": 2, "disagree": 0}, "on_each_pair's_order": {"agree": 1, "disagree": 0}, "mean_difference": 0.04, "mean_absolute_difference_as_percent_of_the_mean_size": 0.3, "mean_absolute_difference_in_changes_between_members_as_percent_of_their_mean_size": 4.6}}}, {"quantity": "the threshold at 0 K of dissociative attachment, with the electron on what remains, in eV"}]}